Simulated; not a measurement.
{"formula": "Rb3Ce2AcSe6", "space_group": "C2/m", "property": "effective masses", "method": {"name": "r²SCAN+rVV10 without spin–orbit coupling or phonons, as the bare bands' conductivity masses, averaged over each edge's carriers at 300 K", "program": "The DFT code and BoltzTraP2 26.3.1"}, "notes": ["A carrier's mass is the harmonic mean over directions.", "The distance to the next band is the least at one k-point, among the states within 0.1 eV of the edge.", "Spin–orbit coupling on its heavy atoms can change the masses markedly.", "The moments are held in their order, which a real crystal may have lost at 300 K. Another order, even of nearly the same energy, can halve or double a heavy mass.", "Values are capped at 50 mₑ. A heavier mass is only rough, and the interpolation's noise can make it far too light.", "Coordinates of k are in the reciprocal axes of the conventional cell.", "The remaining notes are on the crystal's structure and ground state.", "r²SCAN leaves the 4f electron of trivalent Ce at the Fermi level, which can make an insulator a metal. A partly filled 4f shell has several states in r²SCAN, and a calculation can end in one that is up to 0.1 eV per atom above the lowest.", "r²SCAN+rVV10 can choose the wrong magnetic order, or give one to a crystal that really has none."], "caution": "Some of these results are doubtful; see the notes after them.", "values": {"electron_mass_mₑ": 27, "electron_masses_by_direction_mₑ": {"along a": 19, "along b": 19, "normal to the ab plane": "over 50"}, "electron_density_of_states_mass_mₑ": 24, "effective_density_of_conduction_states_at_300_K_per_cm3": 2.9e+21, "conduction_bottom_at": "zone-boundary point k = (0, 1, 0.5)", "distance_to_the_next_conduction_band_of_its_spin_eV": 0.0, "hole_mass_mₑ": "over 50", "hole_masses_by_direction_mₑ": {"at 12° from [10−1]": "over 50", "along b": "over 50", "at 17° from [101]": "over 50"}, "hole_density_of_states_mass_mₑ": 30, "effective_density_of_valence_states_at_300_K_per_cm3": 4.2e+21, "valence_top_at": "Γ", "distance_to_the_next_valence_band_of_its_spin_eV": 1.54}, "structure": {"cell": {"a": 7.717, "b": 13.368, "c": 8.298, "beta": 108.1}, "sites": [["Rb", "2a", 0, 0, 0], ["Rb", "4g", 0, 0.3349, 0], ["Ce", "4h", 0, 0.1668, 0.5], ["Ac", "2d", 0, 0.5, 0.5], ["Se", "4i", 0.2254, 0, 0.7055], ["Se", "8j", 0.2403, 0.3284, 0.7056]], "relaxed_in": "r²SCAN+rVV10", "starting_structure": "a calculated one from the Alexandria database"}, "ground_state": {"method": "r²SCAN+rVV10", "program": "dft", "energy_above_hull_meV_per_atom": 3, "magnetic_order": "antiferromagnetic"}, "notes_on_the_results": {"notes": ["Electrons, whose edge lies at the zone-boundary point k = (0, 1, 0.5): 18.9 mₑ along a, 19.0 along b and 170 normal to the ab plane, with a harmonic mean of 26.9. Their density-of-states mass, with all bands and valleys, is 24.0 mₑ. At the edge's own wavevector, the next band of its spin lies 0.06 eV higher. Among the states within 0.1 eV of the edge, that vertical distance falls to zero.", "The valence band comes within 0.02 eV of its top at the zone-boundary point k = (0, 1, 0.5) too.", "Holes, whose edge lies at Γ: 2500 mₑ at 12° from [10−1], 3900 along b and 4100 at 17° from [101], with a harmonic mean of 3300. Their band comes within 0.02 eV of that edge at the zone-boundary point k = (0, 1, 0.5), where the gap counts as direct. Their density-of-states mass, with all bands and valleys, is 30.5 mₑ. At the edge's own wavevector, the next band of its spin lies 1.54 eV lower. Among the states within 0.1 eV of the edge, that vertical distance is no smaller.", "HSE06 puts the conduction bottom at zone-boundary point k = (0, 1, 0), so the electrons' masses may differ from these.", "The gap of these bands, 1.08 eV, is well under HSE06's, 3.11, so their edges may be other states than the real ones, or have other shapes.", "The conduction band may be cerium's 4f, which r²SCAN misplaces.", "The remaining notes are on the crystal's structure and ground state.", "Beside the open 4f shell of trivalent Ce, the gap in r²SCAN+rVV10 usually opens at the 4f levels, and one of this size was typically a third of HSE06's in our tests."], "on_the_method": {"known_error": "We have no test on magnets or on bands as narrow as its electrons' and holes', whose masses depend strongly on the functional, and whose real carriers often hop as small polarons."}}, "run_times": {"this_property": ["r²SCAN+rVV10 single point with band energies, 5 runs (12 atoms, 100 k-points, spin-polarised): from 1.8 min (bands at 46 k-points) to 8.1 min (bands at 320 k-points) on 16 vCPUs, summing to 21 min.", "BoltzTraP2, band interpolation and Boltzmann transport (12 atoms, 14 bands, 444 irreducible k-points): 8 s on 4 vCPUs (AMD EPYC).", "Together these used 5.5 vCPU-hours."]}}